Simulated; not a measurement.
{"formula": "Y2MgSe4", "space_group": "Fd-3m", "property": "Seebeck coefficient against doping and temperature", "of": {"carriers": "electrons"}, "method": {"name": "Boltzmann equation at a constant relaxation time, on HSE06's bands with spin–orbit coupling, as our own script fitted them to its levels and r²SCAN's", "program": "The DFT code and BoltzTraP2 26.3.1"}, "notes": ["BoltzTraP2 interpolated the bands from 35 k-points that symmetry leaves distinct, and misses further points near the edges by about 1 meV.", "Each mass is that of one parabolic band with as many electrons and the same conductivity or Seebeck coefficient.", "While one sign of carrier conducts, the coefficient depends on how the relaxation time changes with energy, and not on its length. The second set of values has scattering in proportion to the density of states, which in doped crystals missed measurements by more, nearly always falling short, and sometimes had the wrong sign.", "Doping only moves the Fermi level in the static crystal's bands, which is crude at 10²¹ per cm³. Phonon drag and polarons are left out, and whether the crystal can be so doped or so heated isn't calculated.", "The remaining notes are on the crystal's structure and ground state.", "The gap in r²SCAN+rVV10 is typically 20 to 30% too narrow, by our tests."], "caution": "Some of these results are doubtful; see the notes after them.", "structure": {"origin_choice": 2, "cell": {"a": 11.588}, "sites": [["Y", "16c", 0, 0, 0], ["Mg", "8b", 0.375, 0.375, 0.375], ["Se", "32e", 0.2459, 0.2459, 0.2459]], "relaxed_in": "r²SCAN+rVV10", "starting_structure": "a calculated one from the Materials Project"}, "values": {"net_doping_per_cm3": [1e+18, 1e+19, 1e+20, 1e+21], "seebeck_coefficient_microvolt_per_K": {"300 K": [-362, -176, -53, null], "600 K": [-455, -261, -101, null], "900 K": [-512, -317, -143, null]}, "seebeck_coefficient_with_scattering_by_density_of_states_microvolt_per_K": {"300 K": [-310, -132, -26, null], "600 K": [-399, -208, -57, null], "900 K": [-451, -256, -86, null]}, "conductivity_over_relaxation_time_1e18_per_ohm_m_s": {"300 K": [0.075, 0.73, 6.4, null], "600 K": [0.07, 0.69, 6.1, null], "900 K": [0.065, 0.64, 5.8, null]}, "fermi_level_above_the_conduction_band_bottom_eV": {"300 K": [-0.04, 0.03, 0.2, null], "600 K": [-0.14, -0.02, 0.18, null], "900 K": [-0.27, -0.08, 0.16, null]}, "conductivity_mass_in_electron_masses": {"300 K": [0.38, 0.38, 0.44, null], "600 K": [0.41, 0.41, 0.46, null], "900 K": [0.44, 0.44, 0.48, null]}, "seebeck_mass_in_electron_masses": {"300 K": [0.36, 0.36, 0.38, null], "600 K": [0.37, 0.37, 0.39, null], "900 K": [0.39, 0.39, 0.41, null]}, "highest_power_factor_over_relaxation_time_1e10_W_per_m_K2_s": {"300 K": 2.4, "600 K": 6.5, "900 K": 15}, "doping_at_that_power_factor_per_cm3": {"300 K": 2e+19, "600 K": 5e+19, "900 K": 6e+20}, "seebeck_coefficient_at_that_power_factor_microvolt_per_K": {"300 K": -131, "600 K": -136, "900 K": -76}, "with_a_coefficient_of_at_least_100_microvolt_per_K": {"highest_power_factor_over_relaxation_time_1e10_W_per_m_K2_s": {"900 K": 12}, "doping_at_that_power_factor_per_cm3": {"900 K": 1e+20}, "seebeck_coefficient_at_that_power_factor_microvolt_per_K": {"900 K": -125}}, "gap_of_these_bands_eV": 2.02}, "ground_state": {"method": "r²SCAN+rVV10", "program": "dft", "energy_above_hull_meV_per_atom": 7, "magnetic_order": "none"}, "notes_on_the_results": {"notes": ["The bands are r²SCAN's, corrected by a fit to HSE06's own levels at 33 k-points. Near the edges the fit misses a point that is left out of it by about 1 meV, on average.", "The bands have a gap of 2.02 eV, against a gap of 1.66 eV in r²SCAN with spin–orbit coupling.", "Within 0.3 eV of their bottom, the conduction bands have minima at Γ (one valley).", "A null Seebeck coefficient at one doping is where the Fermi level would lie over 0.5 eV beyond the gap, which wasn't calculated.", "The highest power factor is sought among the dopings of 10¹⁷ to 10²¹ per cm³ that give the coefficient the carriers' own sign, and leave the Fermi level within 0.5 eV of the gap. At 900 K it is still rising at one of those limits. At 900 K its coefficient is under 100 μV/K in size, so the carriers' own conduction of heat would leave a poor thermoelectric."], "on_the_method": {"known_error": "In our only tests with gaps over 1 eV in r²SCAN, on three oxides and TiCoSb, whose gaps reach 2.2 eV, it fell short of all 14 measured coefficients, typically by a third."}}, "run_times": {"this_property": ["r²SCAN single point, 2 runs (14 atoms): 11 s (3×3×3 k-mesh) and 12 s (5×5×5 k-mesh) on 4 vCPUs (AMD EPYC).", "r²SCAN single point with band energies, 2 runs (14 atoms, 3×3×3 k-mesh): 8 s (bands at 2 k-points) and 14 s (bands at 22 k-points) on 4 vCPUs (AMD EPYC).", "r²SCAN+SOC single point with band energies, 3 runs (14 atoms, 3×3×3 k-mesh): from 14 s (bands at 10 k-points) to 31 s (bands at 39 k-points) on 16 vCPUs (AMD EPYC), summing to 63 s.", "r²SCAN+SOC single point with band energies (14 atoms, 3×3×3 k-mesh, bands at 3 k-points): 24 s on 4 vCPUs (AMD EPYC).", "Gaussian-process model of a hybrid's correction to the bands, 3 runs: 1 s each on 4 vCPUs (AMD EPYC), summing to 3 s.", "HSE06+SOC single point with band energies, 3 runs (14 atoms, 2×2×2 k-mesh, light settings): from 1.7 min (bands at 9 k-points) to 2.1 min (bands at 12 k-points) on 32 vCPUs (AMD EPYC), summing to 5.7 min.", "BoltzTraP2, band interpolation and Boltzmann transport (14 atoms, 9 bands, 35 irreducible k-points): 4 s on 4 vCPUs (AMD EPYC).", "BoltzTraP2, band interpolation and search for valleys (14 atoms, 9 bands, 35 irreducible k-points): 2 s on 4 vCPUs (AMD EPYC).", "Together these used 3.4 vCPU-hours."]}}